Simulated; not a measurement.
{"formula": "BaPdSnSb", "space_group": "Cmcm", "property": "electric field gradients and quadrupole couplings", "method": {"name": "r²SCAN+rVV10", "program": "our DFT code", "known_error": "In our tests on 74 crystals, 83 quadrupole couplings of various elements lay typically 10% from the measured ones, and within 25% four times in five, though small ones can be far off."}, "notes": ["The gradients are for atoms at rest. Vzz is the tensor's principal value of largest size. A coupling is the size of eQVzz/h, for the isotope's tabulated quadrupole moment Q (Stone, IAEA, INDC(NDS)-0833, 2021).", "Spin–orbit coupling is left out, which can move the gradients at and beside Sn and Sb. In our tests it moved some heavy elements' by next to nothing, and Bi's in Bi₂Se₃ by over half.", "The gradient at Pd is what is left of large parts that cancel. In our repeats of gradients over 0.3 × 10²¹ V/m² that passed our other checks, our DFT code's and VASP's sizes differed by over a quarter at 3 of 36 sites of Pd and 12 of 55 of Pt."], "caution": "Some of these results are doubtful; see the notes after them.", "values": {"sites": {"Ba": {"Vzz_1e21_V_per_m2": 3.22, "asymmetry": 0.25, "isotope": "137Ba", "quadrupole_coupling_size_MHz": 18.3, "highest_NQR_line_MHz": 9.27}, "Pd": {"Vzz_1e21_V_per_m2": 0.59, "asymmetry": 0.04, "isotope": "105Pd", "quadrupole_coupling_size_MHz": 9.36, "highest_NQR_line_MHz": 2.81}, "Sn": {"Vzz_1e21_V_per_m2": -13.4, "asymmetry": 0.28}, "Sb": {"Vzz_1e21_V_per_m2": -31.4, "asymmetry": 0.76, "Vzz_axis": "along a", "isotope": "121Sb", "quadrupole_coupling_size_MHz": 413, "highest_NQR_line_MHz": 114}}}, "structure": {"cell": {"a": 4.819, "b": 19.092, "c": 4.816}, "sites": [["Ba", "4c", 0, 0.1048, 0.25], ["Pd", "4c", 0, 0.3166, 0.25], ["Sn", "4c", 0, 0.749, 0.25], ["Sb", "4c", 0, 0.4549, 0.25]], "relaxed_in": "r²SCAN+rVV10", "starting_structure": "a calculated one from the Open Quantum Materials Database"}, "ground_state": {"method": "r²SCAN+rVV10", "program": "our DFT code", "energy_above_hull_meV_per_atom": 12, "magnetic_order": "none"}, "notes_on_the_results": {"notes": ["By Löwdin's projections, Sb's p orbital along the axis of Vzz holds 1.36 electrons, and the two across it 1.03 each on average. These counts move charge from anions to cations, so they compare only between sites with like neighbours, and to about 0.03 electron. In our tests such counts followed large changes of a gradient, but not always those of about 10%.", "At Ba, Pd and Sn, a coarser mesh of k-points may change the gradient by up to a quarter, or by 0.04 × 10²¹ V/m² where it is small."]}, "run_times": {"this_property": ["Our DFT code, r²SCAN+rVV10 single point with electric field gradients, 2 runs (8 atoms): 19 s (896 k-points) and 23 s (1,728 k-points) on 16 vCPUs (AMD EPYC).", "Our DFT code, r²SCAN+rVV10 single point (8 atoms, 400 k-points): 39 s on 4 vCPUs (AMD EPYC).", "Together these used 14 vCPU-minutes."]}}